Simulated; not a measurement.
{"formula": "La2CuTiO6", "space_group": "P2_1/c", "property": "Bader charges", "method": {"name": "r²SCAN+U (U = 3 eV on Cu and 1.4 eV on Ti), with Bader's analysis of the density", "program": "our DFT code", "known_error": "In our tests on over 100 crystals, our DFT code's and VASP's mean charges of an element differed by 0.01 e in the median, and by about 0.3 e at most, in perchlorates, where our DFT code's match a calculation with all the electrons."}, "notes": ["A Bader charge is not an oxidation state: in a salt it's usually smaller, and in an alloy it also counts how the atoms share the space.", "Our own script averages the atoms' charges, and gives any maximum of the density on a bond between two like atoms of a non-metal or metalloid to those atoms.", "The remaining notes are on the crystal's structure and ground state.", "In our tests on ten oxides and oxychlorides of divalent Cu, the gap in r²SCAN with a U missed measured ones by 0.4 eV on average, and was from 1.0 too narrow to 0.4 too wide.", "r²SCAN+U can choose the wrong magnetic order, or give one to a crystal that really has none."], "values": {"mean_charges_e": {"La": 2.16, "Cu": 1.24, "Ti": 2.34, "O": -1.32}, "mean_basin_volumes_Å3": {"La": 17.5, "Cu": 8.7, "Ti": 6.6, "O": 12.2}}, "structure": {"cell": {"a": 5.62, "b": 5.742, "c": 9.466, "beta": 126.04}, "sites": [["La", "4e", 0.2569, 0.0459, 0.7497], ["Cu", "2a", 0, 0, 0], ["Ti", "2d", 0.5, 0, 0.5], ["O", "4e", 0.17, 0.0218, 0.2486], ["O", "4e", 0.2621, 0.6918, 0.0416], ["O", "4e", 0.35, 0.2198, 0.0427]], "relaxed_in": "r²SCAN+U (U = 3 eV on Cu and 1.4 eV on Ti)", "starting_structure": "a calculated one from the Materials Project"}, "ground_state": {"method": "r²SCAN+U", "program": "our DFT code", "energy_above_hull_meV_per_atom": 17, "magnetic_order": "antiferromagnetic"}, "run_times": {"this_property": ["Our DFT code, r²SCAN+U single point with Bader charges (40 atoms, 80 k-points, spin-polarised): 1.8 min on 16 vCPUs (AMD EPYC)."]}}